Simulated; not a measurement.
{"formula": "BaPbHgO2I2", "space_group": "Cm", "property": "Bader charges", "method": {"name": "r²SCAN+rVV10, with Bader's analysis of the density", "program": "our DFT code", "known_error": "In our tests on over 100 crystals, our DFT code's and VASP's mean charges of an element differed by 0.01 e in the median, and by about 0.3 e at most, in perchlorates, where our DFT code's match a calculation with all the electrons."}, "notes": ["A Bader charge is not an oxidation state: in a salt it's usually smaller, and in an alloy it also counts how the atoms share the space.", "Our own script averages the atoms' charges, and gives any maximum of the density on a bond between two like atoms of a non-metal or metalloid to those atoms.", "The values leave out spin–orbit coupling.", "The remaining notes are on the crystal's structure and ground state.", "The gap in r²SCAN+rVV10 is typically 20 to 30% too narrow, by our tests.", "With spin–orbit coupling a gap in r²SCAN+rVV10 is usually too narrow, so it needn't be nearer the real one than the gap without."], "values": {"mean_charges_e": {"Ba": 1.54, "Pb": 1.28, "Hg": 0.82, "O": -1.16, "I": -0.66}, "mean_basin_volumes_Å3": {"Ba": 25.6, "Pb": 25.4, "Hg": 23.0, "O": 14.8, "I": 43.4}}, "structure": {"cell": {"a": 12.28, "b": 4.249, "c": 8.743, "beta": 123.39}, "sites": [["Ba", "2a", 0, 0, 0], ["Pb", "2a", 0.3866, 0, 0.562], ["Hg", "2a", 0.1844, 0, 0.7523], ["O", "2a", 0.0004, 0, 0.6968], ["O", "2a", 0.3706, 0, 0.8128], ["I", "2a", 0.6148, 0, 0.4078], ["I", "2a", 0.7647, 0, 0.1084]], "relaxed_in": "r²SCAN+rVV10", "starting_structure": "a calculated one from the Open Quantum Materials Database"}, "ground_state": {"method": "r²SCAN+rVV10", "program": "our DFT code", "energy_above_hull_meV_per_atom": 1, "magnetic_order": "none"}, "run_times": {"this_property": ["Our DFT code, r²SCAN+rVV10 single point with Bader charges (7 atoms, 200 k-points): 55 s on 4 vCPUs (Intel Xeon)."]}}